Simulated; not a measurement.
{"formula": "BaCa5Te6", "space_group": "C2/m", "property": "point defect", "of": {"defect": "K on Ba's site"}, "method": {"name": "DD-RSH-CAM supercell at one k-point, with the atoms held where r²SCAN+rVV10 left them after a search in PBEsol, and corrected for its size", "program": "VASP 6.6.1, with our DFT code for the band gap and the permittivities, and pydefect 0.10.1 for the correction", "known_error": "Four deep acceptors' levels were 0.4 to 1.2 eV deeper than measured."}, "notes": ["Charges from +1 to −1 were calculated, in a supercell of 48 atoms whose images lie 12.1 Å apart. There, at one mean-value k-point, away from Γ, VASP relaxed ten defect structures with PBEsol, and then, with r²SCAN+rVV10, the best at each charge that the defect held. A relaxation stops, often at its first step in the second functional, once it is predicted to gain under 4 meV more in the first or 8 meV in the second, and that gain is counted. One that runs out of steps may have up to 50 meV left. The size correction (after Kumagai and Oba) uses a static permittivity of 11.7 to 12.0 by axis.", "Only the nearest neighbours are listed, so longer bonds may be left out.", "A shallow level's depth isn't the hybrid's own, since the model takes its mass and permittivity from the study in r²SCAN.", "The remaining notes are on the crystal's structure and ground state.", "The gap in r²SCAN+rVV10 is typically 20 to 30% too narrow, by our tests.", "With spin–orbit coupling a gap in r²SCAN+rVV10 is usually too narrow, so it needn't be nearer the real one than the gap without."], "caution": "Some of these results are doubtful; see the notes after them.", "values": {"host_band_gap_eV": 2.68, "stable_charges": [0, -1], "transition_levels": [{"charges": "0/-1", "above_valence_band_eV": 0.05, "below_conduction_band_eV": 2.64, "kind": "shallow acceptor"}]}, "structure": {"cell": {"a": 7.926, "b": 13.724, "c": 7.918, "beta": 109.57}, "sites": [["Ba", "2a", 0, 0, 0], ["Ca", "2d", 0, 0.5, 0.5], ["Ca", "4g", 0, 0.3323, 0], ["Ca", "4h", 0, 0.1632, 0.5], ["Te", "4i", 0.2622, 0, 0.7416], ["Te", "8j", 0.2391, 0.3257, 0.7414]], "relaxed_in": "r²SCAN+rVV10", "starting_structure": "a calculated one from the Alexandria database"}, "ground_state": {"method": "r²SCAN+rVV10", "program": "our DFT code", "energy_above_hull_meV_per_atom": 25, "magnetic_order": "none"}, "notes_on_the_results": {"notes": ["VASP then ran DD-RSH-CAM on three of the defect's structures and on the perfect cell, with the atoms held. Those are the states that were stable in r²SCAN or might become so, and the hybrid hasn't tested any other charge. The valence-band top is the perfect cell's highest level, moved by r²SCAN's step from its k-point to the true top, and the gap of 2.7 eV is DD-RSH-CAM's by our DFT code. These values leave out spin–orbit coupling, which narrows the ground state's gap by 0.26 eV. DD-RSH-CAM's share of exact exchange falls from 100% at short range to 17% at long range, which is the inverse of the crystal's electronic permittivity, and is half way between at 0.4 Å.", "As the Fermi level rises through the gap, the defect's charge goes from 0 to −1. (0/−1) is shallow: no deeper state of its hole was found, and a hydrogen-like model with a calculated band mass of 0.47 free-electron masses binds it by roughly 0.046 eV. No positive state was found to be stable in the gap (though the crossing (+1/−1) lies only 0.19 eV inside the valence band).", "Counting from the valence-band top, the study from r²SCAN+rVV10's energies, in HSE06's gap of 2.3 eV, has (0/−1) shallow, about 0.046 eV from the valence-band top by a hydrogen-like model.", "At a charge of −1, it has 6 Te at 3.35 Å, where Ba had 6 Te at 3.37 Å.", "In DD-RSH-CAM some of the charge is in a band at a charge of 0, so that state is left out.", "These further numbers aren't settled. A state at a charge of 0 isn't counted, since some of the charge is in a band. If it is counted, then by DD-RSH-CAM's own states, at +1, 0 and −1, (0/−1) lies 0.16 eV above the valence-band top. The energy of so spread a hole depends on the cell. At its one k-point, the perfect crystal's highest filled level lies 0.26 eV below the valence-band top, and the hole gains up to 0.26 eV by exchange with itself."]}, "run_times": {"this_property": ["Our DFT code, r²SCAN DFPT permittivity and Born charges with their ground state (12 atoms, 36 k-points, further k-points of its own for the field's response): 49 s on 16 vCPUs (AMD EPYC).", "Our DFT code, RPA@r²SCAN dielectric matrix at one q-point with its ground state (12 atoms, 1 k-point, 1,693 empty bands, 150 eV screening cutoff): 42 s on 16 vCPUs (Intel Xeon).", "Our DFT code, DD-RSH-CAM single point (12 atoms, 3×3×3 k-mesh): 2.4 min on 16 vCPUs (Intel Xeon).", "Our DFT code, DD-RSH-CAM's screened stand-in single point with band energies, 2 runs (12 atoms, 3×3×3 k-mesh): 3.0 min (bands at 1 k-point) and 3.1 min (bands at 3 k-points) on 16 vCPUs (Intel Xeon).", "Our DFT code, r²SCAN single point, 2 runs (12 atoms): 14 s (3×3×3 k-mesh) and 36 s (96 k-points) on 4 vCPUs (AMD EPYC).", "Our DFT code, r²SCAN single point with band energies, 2 runs (12 atoms, 3×3×3 k-mesh): 14 s (bands at 52 k-points) and 16 s (bands at 80 k-points) on 16 vCPUs (AMD EPYC).", "Our DFT code, r²SCAN single point with band energies (12 atoms, 3×3×3 k-mesh, bands at 26 k-points): 26 s on 4 vCPUs (AMD EPYC).", "Our DFT code, HSE06 single point with band energies, 2 runs (12 atoms, 3×3×3 k-mesh): 2.3 min (bands at 1 k-point) and 3.0 min (bands at 3 k-points) on 16 vCPUs (Intel Xeon).", "Our DFT code, r²SCAN single point with band energies (12 atoms, 60 k-points, bands at 4 k-points): 8 s on 4 vCPUs (AMD EPYC).", "Our DFT code, r²SCAN DFPT Γ-point phonons, permittivity and Born charges with their ground state (12 atoms, 36 k-points, further k-points of its own for the field's response): 2.3 min on 16 vCPUs (Intel Xeon).", "pydefect, finite-size charge corrections, 12 runs: 1 to 3 s each on 4 vCPUs (AMD EPYC), summing to 20 s.", "Its runs, timed or not, include those on the perfect crystal, and the semilocal search for the defect's structures."]}}